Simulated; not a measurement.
{"step": "CO* → C* + O*", "covered_by": "CO*, 8 in the cell, or 7.1 a nm²", "face": "Mo(110)", "about": "Part of a network of reactions for the thermal atomic layer deposition of Mo on itself. The slab was cut from the crystal at rev-vdW-DF2's lattice (a = 3.149 Å), and is 6.7 Å thick, with its lowest 50% of atoms held. In rev-vdW-DF2's tests of this slab with Cl, CO and an adatom, a finer k-mesh than the energies' moved an energy of adsorption by up to 0.03 eV (1.5%), a wider cell (where the site was the same) by 0.02 eV (0.8%), and more held layers by 0.02 eV (0.9%), where the percentages are of those energies' mean size. ", "method": "Plane-wave PAW DFT in our DFT code. rev-vdW-DF2 made the structures and vibrations, from starts that learned potentials proposed, and r²SCAN+rVV10, optB88-vdW and RPBE are single points on those structures. optB88-vdW is close kin to rev-vdW-DF2, so their agreement shows little. RPBE has no dispersion, so it binds large fragments too weakly, to the slab and to each other. A star marks what is adsorbed. Energies are electronic, with no zero-point energy unless they say so. PET-MAD ran with D3 dispersion. The slab is Mo64, with its lowest 32 atoms held, in a cell of 1.12 nm² by 22.5 Å, with a dipole correction. Its k-mesh is 2×2 shifted for structures and 3×3 for energies, which are extrapolated from a Gaussian smearing of 0.2 eV. Each energy had a search for lower electronic states. rev-vdW-DF2's also tested for a magnet, and the other methods have spin only where it found one. In a bond or a structure the slab's atoms are marked (s) and the layer's (l), and z is from the slab's highest atom under the layer alone. Atoms count as bonded within 1.22 times the sum of their covalent radii plus 0.1 Å, and hollows of different stacking aren't told apart. Wavenumbers are with the slab held still, so by the reduced mass the stretch of a bond to one of its atoms is too low, by up to about half where that atom is much the lighter. The layer is held still too, so the stretch of a heavy atom's bond to one of its light atoms can be several times too low. The layer's copies are spectators, and whatever the equation names is added to them. Every structure has that same count, which stay whole on the slab but are arranged anew, and its energy is taken against the layer alone, as its own search arranged it, which needn't be the lowest way. What is added can squeeze the spectators into the rest of a small cell, which can cost more than on a wide face at this coverage. Only a metal atom that is added, bare or in a complex, may bond to spectators, and not if one of its ligands is their like. Any other bond to one counts as another species, and so as another step. Whether such a layer would form, or last at a process's temperature, isn't tested here. Each reactant and product is at its lowest found, in a cell of its own with the whole layer.", "the_layer_alone_in_rev-vdW-DF2": {"copies_by_their_bonds": {"C to 3 Mo": 8}}, "search": "The learned potential PET-MAD began 18 scans and 40 guesses with the bonds half made, tried tops in 64 further arrangements of the spectators, and refined the lowest. DFT tried 3 of its lowest paths, and a lower one may exist. Moves between sites, of the spectators too, are taken to be faster than the step.", "known_errors": ["Against 15 barriers of small molecules on Ru, Rh, Ir and NiAl, derived from measurements (three are those of functionals that match molecular beams, one of them RPBE), the mean absolute error was 0.41 eV (46% of the mean size) in rev-vdW-DF2, 0.50 (55%) in r²SCAN+rVV10, 0.35 (39%) in optB88-vdW and 0.16 (18%) in RPBE. On average rev-vdW-DF2 put the 7 from the gas 0.56 eV (77%) too low, the 5 splittings on the surface 0.29 eV (31%) too low and the 3 recombinations 0.28 eV (22%) too high. In rev-vdW-DF2, 29 differences between them of over 0.2 eV (0.87 on average) were 58% off, and 86% had the right sign. So rev-vdW-DF2 missed our pass mark (0.2 eV and 25%, with differences under 50% off and 85% right in sign). RPBE met it. Trends between faces are barely tested. No measured case had a halogen, a precursor or a large ligand, or was on Mo or a silicide.", "That check is of clean faces. Among spectators only two values were checked, water's binding among O on Ru and CO's barrier to burning among O on Rh (with 0.44 of a layer, against the measured 0.5), and the mean absolute error was 0.18 eV (20% of the mean size) in rev-vdW-DF2, 0.33 (37%) in r²SCAN+rVV10, 0.18 (21%) in optB88-vdW and 0.27 (30%) in RPBE. These are too few for a pass.", "A lower arrangement may exist. A fragment that is no step's reactant has seldom had such a start.", "Of 161 random states and tops on covered faces, a search twice as long from another seed found one lower by over 0.1 eV for 29 (18%), by 1.12 eV at most, and only a higher one for 25. It found one for 1 of the 2 that had none.", "In 14 random cases with no spin in the narrower cells, VASP's r²SCAN+rVV10 gave the saddles' heights over their two ends within 0.008 eV of this program's on average (1.0% of their mean size), and 0.04 eV at worst."], "outcome": "The top is a saddle that was converged on DFT's forces, with a negative curvature along its mode. DFT relaxations from its two sides gave the structures before and after it. Those could stop at 0.05 eV/Å, so either may be a shelf and no true minimum.", "top_above_the_reactants_eV": {"covered": {"rev-vdW-DF2": 1.14, "r²SCAN+rVV10": 1.23, "optB88-vdW": 1.24, "RPBE": 1.42, "range": "0.28 eV, 22% of their mean size (0.10 eV without RPBE)"}, "clean": {"rev-vdW-DF2": 0.83, "r²SCAN+rVV10": 0.9, "optB88-vdW": 0.82, "RPBE": 1.03}}, "top_above_the_free_molecule_eV": {"covered": {"rev-vdW-DF2": -0.48, "r²SCAN+rVV10": -0.59, "optB88-vdW": -0.41, "RPBE": 0.41, "range": "1.00 eV, 212% of their mean size (0.18 eV without RPBE)", "signs": "differ, but only by RPBE's"}, "clean": {"rev-vdW-DF2": -1.14, "r²SCAN+rVV10": -1.26, "optB88-vdW": -1.08, "RPBE": -0.42}}, "top_above_the_products_eV": {"covered": {"rev-vdW-DF2": 2.79, "r²SCAN+rVV10": 3.21, "optB88-vdW": 2.85, "RPBE": 2.49, "range": "0.72 eV, 25% of their mean size (0.42 eV without RPBE)"}, "clean": {"rev-vdW-DF2": 2.56, "r²SCAN+rVV10": 2.78, "optB88-vdW": 2.54, "RPBE": 2.42}}, "reaction_energy_eV": {"covered": {"rev-vdW-DF2": -1.65, "r²SCAN+rVV10": -1.98, "optB88-vdW": -1.61, "RPBE": -1.07, "range": "0.91 eV, 58% of their mean size (0.37 eV without RPBE)", "signs": "agree"}, "clean": {"rev-vdW-DF2": -1.73, "r²SCAN+rVV10": -1.88, "optB88-vdW": -1.71, "RPBE": -1.4}}, "rise_of_the_top_from_the_clean_face_eV": {"rev-vdW-DF2": 0.66, "r²SCAN+rVV10": 0.67, "optB88-vdW": 0.68, "RPBE": 0.83, "range": "0.17 eV, 24% of their mean size (0.02 eV without RPBE)", "signs": "agree"}, "rates": {"about": "By transition-state theory, at kT/h over the highest in free energy of the top and the two sides, with no tunnelling, diffusion or count of equivalent paths. Where two fragments meet, a constant is per site, and is to be multiplied by both coverages. The adsorbate's atoms vibrate harmonically on a rigid slab, with imaginary modes and those under 50 cm⁻¹ raised to that, which understates the entropy of what is loosely bound. They leave out the layer's own vibrations and the entropy of its arrangements.", "°C": [200, 300, 400], "forward": {"rev-vdW-DF2_zero_point_change_to_the_top_eV": -0.04, "rev-vdW-DF2_prefactor_over_the_top_at_300_°C_per_s": "1.0e+12", "log10_rate_constant_per_s": {"rev-vdW-DF2": [0.4, 2.4, 3.8], "r²SCAN+rVV10": [-0.6, 1.6, 3.1], "optB88-vdW": [-0.7, 1.5, 3.1], "RPBE": [-2.6, -0.1, 1.7], "range": [3.0, 2.5, 2.1], "range_without_RPBE": [1.1, 0.9, 0.7]}}, "backward": {"rev-vdW-DF2_zero_point_change_to_the_top_eV": -0.03, "rev-vdW-DF2_prefactor_over_the_top_at_300_°C_per_s": "9.3e+12", "log10_rate_constant_per_s": {"rev-vdW-DF2": [-16.4, -11.3, -7.6], "r²SCAN+rVV10": [-20.9, -15.0, -10.8], "optB88-vdW": [-17.1, -11.8, -8.1], "RPBE": [-13.3, -8.6, -5.4], "range": [7.6, 6.4, 5.4], "range_without_RPBE": [4.5, 3.7, 3.2]}}, "from_the_gas": {"about": "Of an ideal gas that is trapped at every collision, and then either leaves or takes this step, on 15 sites a nm². It assumes a free way to where the path begins, which may be a ready hole in the layer, so the real chance may be orders of magnitude lower.", "collisions_per_site_and_s_at_10_Pa": [15000.0, 14000.0, 13000.0], "log10_chance_per_collision_if_the_way_in_is_free": {"rev-vdW-DF2": [0.0, -0.2, -0.5], "r²SCAN+rVV10": [0.0, 0.0, -0.1], "optB88-vdW": [-0.2, -0.5, -0.9], "RPBE": [-8.4, -7.5, -6.9], "range": [8.4, 7.5, 6.8], "range_without_RPBE": [0.2, 0.5, 0.8]}}}, "in_rev-vdW-DF2": {"apart": {"CO*": "C to 3 Mo", "C*": "C to 5 Mo", "O*": "O to 3 Mo"}, "along_the_path": {"before": {"eV_against_the_top_on_the_structures_mesh": -0.79, "parting_C1–O2_Å": 1.32, "bonded": "C to 4 Mo; O to 2 Mo"}, "top": {"eV_against_the_top_on_the_structures_mesh": 0.0, "parting_C1–O2_Å": 1.76, "bonded": "C to 5 Mo; O to 2 Mo"}, "after": {"eV_against_the_top_on_the_structures_mesh": -2.14, "parting_C1–O2_Å": 2.73, "bonded": "C to 5 Mo; O to 3 Mo"}}, "at_the_top": {"bonds_to_the_slab_Å": {"C1–Mo(s)": [1.99, 2.01, 2.18, 2.18, 2.47], "O2–Mo(s)": [2.03, 2.07]}, "own_bonds_Å": {"C1–O2": 1.76}, "bader_charge_e": -1.75, "bader_charges_e": {"C1": -0.93, "O2": -0.83}, "work_function_eV": {"the_layer_alone": 6.35, "with_it": 6.32}, "wavenumbers_cm-1": "506i 219 340 475 504 760", "to_the_nearest_spectators_Å": ["C1–C(l) 3.11", "C1–C(l) 3.22", "O2–C(l) 3.29"], "structure_Å": "C1 0.00 0.00 0.24; O2 0.29 -1.34 1.35; Mo(s) 0.01 -0.03 -2.23; Mo(s) -1.18 -1.60 -0.08; Mo(s) -1.74 1.25 -0.15; Mo(s) 1.72 -1.30 -0.09; Mo(s) 1.14 1.61 0.01; C(l) 2.18 1.63 1.75; C(l) -0.99 2.82 1.46; C(l) 3.43 -2.31 1.49"}}, "doubts": ["The barrier to getting through the layer from the gas has no estimate here, and may be what limits this step."], "run_times": ["a search for a fragment's layers with the learned potential PET-MAD (104 atoms): 2,762 s on 16 vCPUs (AMD EPYC).", "anneals by molecular dynamics, and relaxations with a learned potential, and not DFT (80 atoms): 121 s on one shared H100.", "relaxations with a learned potential, and not DFT (80 atoms): 1 s on one shared H100.", "rev-vdW-DF2 relaxation of a slab in our DFT code, 5 runs (80 atoms): 62 to 139 s each on 16 vCPUs (AMD EPYC).", "rev-vdW-DF2 single point on a slab in our DFT code, with a search for lower electronic states, 3 runs (80 to 82 atoms): 67 to 348 s each on 16 vCPUs (AMD EPYC, Intel Xeon).", "a search for a fragment's poses with the learned potential PET-MAD (66 atoms): 71 s on 16 vCPUs (AMD EPYC).", "a search for a step's saddles with the learned potential PET-MAD, 2 runs (66 to 82 atoms): 467 to 1,225 s each on 16 vCPUs (AMD EPYC, Intel Xeon).", "a search for a fragment's poses among spectators with the learned potential PET-MAD (82 atoms): 285 s on 16 vCPUs (AMD EPYC).", "rev-vdW-DF2 search for a saddle and its ends in our DFT code, with the learned potential PET-MAD choosing the steps (82 atoms): 830 s on 16 vCPUs (AMD EPYC).", "r²SCAN+rVV10 single point on a slab in our DFT code, with a search for lower electronic states, 2 runs (80 to 82 atoms): 118 to 194 s each on 16 vCPUs (AMD EPYC).", "optB88-vdW single point on a slab in our DFT code, with a search for lower electronic states, 2 runs (80 to 82 atoms): 43 to 151 s each on 16 vCPUs (AMD EPYC, Intel Xeon).", "RPBE single point on a slab in our DFT code, with a search for lower electronic states, 2 runs (80 to 82 atoms): 37 to 128 s each on 16 vCPUs (AMD EPYC, Intel Xeon).", "rev-vdW-DF2 force constants of an adsorbate by finite differences in our DFT code (82 atoms): 154 s on 16 vCPUs (AMD EPYC)."]}